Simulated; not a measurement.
{"formula": "Pd4SiP", "space_group": "Pnma", "property": "optical response and colour of a metal", "method": {"name": "r²SCAN", "program": "dft", "known_error": "In our tests on 21 metals, its reflectance near 633 nm missed the measured one by 4 percentage points in the median, but by 19 to 28 in copper, TiN and AuAl₂, and in an earlier test by 38 in VN."}, "notes": ["The spectrum is that of independent particles, without local fields or spin–orbit coupling. The free electrons' damping isn't calculated, but taken as 0.1 eV. The transitions between bands are smeared by 0.1 eV, and their lifetimes, which would smooth peaks and dips, are left out.", "A reflectance is a flat surface's at normal incidence, and the colour is that of its mirror reflection in daylight. They and ε are means over polarisations. The film is free-standing and has that mean ε, and the sunlight is AM1.5G. The sphere is far smaller than the wavelength, and a value for a range is a mean over photon energy.", "The lowest plasmon is taken as the first energy at which ε₁ rises through zero with an ε₂ under 2, or under 5 if that zero is sharp. The strongest peak of energy loss can lie far higher. Over 8 eV ε₁ often grazes zero, so the plasmon can be many eV wide, and another zero could have counted. Its energy hasn't been tested against measurement."], "values": {"unscreened_plasma_energy_of_free_electrons_eV": 3.3, "least_unscreened_plasma_energy_over_polarisations_eV": 2.94, "polarisation_of_plasmon_and_onset": "along a", "lowest_plasmon_eV": 18.17, "interband_onset_eV": null, "reflectance_percent": {"450 nm": 50, "550 nm": 51, "633 nm": 52, "650 nm": 53}, "permittivity_at_633_nm": {"ε1": 0.96, "ε2": 19}, "interband_ε2": {"0.5 eV": 63, "0.75 eV": 41, "1 eV": 31, "1.25 eV": 29, "1.5 eV": 25, "2 eV": 19, "3 eV": 13, "5 eV": 7.5}, "colour_CIELAB": {"L*": 77, "a*": 0, "b*": 1, "C*": 1}, "sunlight_absorbed_by_an_opaque_piece_percent": 44, "daylight_through_a_10_nm_film_percent": 24, "width_of_hyperbolic_range_eV": 0.0, "absorption_of_a_small_sphere_in_water_um2_per_um3": {"400 to 700 nm": 16, "700 to 1350 nm": 5.3}, "mean_interband_ε2_from_800_to_2500_nm": 36}, "structure": {"cell": {"a": 6.393, "b": 3.557, "c": 15.1}, "sites": [["Pd", "4c", 0.0134, 0.25, 0.0733], ["Pd", "4c", 0.0825, 0.25, 0.7849], ["Pd", "4c", 0.0948, 0.25, 0.3425], ["Pd", "4c", 0.1401, 0.25, 0.5447], ["Si", "4c", 0.2542, 0.25, 0.94], ["P", "4c", 0.2361, 0.25, 0.1951]], "relaxed_in": "r²SCAN", "starting_structure": "a guess, made by putting other elements into another crystal's structure, and relaxing or resizing it with learned potentials"}, "ground_state": {"method": "r²SCAN", "program": "dft", "energy_above_hull_meV_per_atom": 10, "magnetic_order": "none"}, "notes_on_the_results": {"notes": ["The free electrons' plasma energy is 3.30 eV (3.6 along a, 2.9 along b and 3.3 along c). The plasmon is given for light polarised along a, where the crystal conducts best. That polarisation's ε₁ first rises through zero at 1.83 eV, but with an ε₂ of 17 that is too damped to count as a plasmon. The lowest zero that is sharp, or has little loss, is the plasmon at 18.17 eV.", "For light polarised along a, the ε₂ of the transitions between bands is already over 1 at 0.3 eV, the lowest energy that is looked at, so no onset is given. A clear window, in which it stays under 1 just above the plasmon, is looked for only where the plasmon lies under 5 eV.", "At 633 nm, by axis, ε is 2.1 + 17i along a, −2.5 + 21i along b and 3.3 + 20i along c. Depending on the polarisation, it reflects 49% along a, 57% along b and 52% along c, a contrast of 8 points.", "The absorption of a small sphere of it in water has no strong, clear peak between 0.5 and 5 eV, but rises to 59 μm² per μm³ by 5 eV. The sphere's plasmon needs ε₁ near −3.5 and a small ε₂.", "From 0.79 eV to 5.15 eV, ε₁ is negative for one polarisation and positive for another, and that is the widest of several such stretches. But to count as hyperbolic it has to be larger in size than ε₂ in both, and no such range is 0.05 eV wide. Within that stretch it comes nearest at 2.12 eV, where ε is 4.2 + 16i along a, −3.4 + 17i along b and 3.1 + 20i along c."]}, "run_times": {"this_property": ["r²SCAN single point with independent-particle optics (24 atoms, 180 k-points, 90-point k-mesh for the optics, 350 bands, k·p interpolation between the k-points): 2.6 min on 16 vCPUs (Intel Xeon)."]}}